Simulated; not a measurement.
{"formula": "PbB4O7", "space_group": "Pmn2_1", "property": "relaxed structure and ground state", "method": {"name": "BEEF-vdW", "program": "VASP 6.6.1", "in_general": "The crystal is relaxed with density functional theory in VASP, a plane-wave PAW code, using BEEF-vdW, a nonlocal van der Waals functional that was trained on molecules, solids and surfaces, with spin. DFT starts from a learned potential's guess (PET-MAD or PET-OMat) where that lies near the starting structure, and from the starting structure too where the guess goes far. A few collinear magnetic orders are tried wherever a moment survives, and the relaxation keeps the starting symmetry unless such an order lowers it. All this is at 0 K, for perfectly ordered crystals, without zero-point energy, spin–orbit coupling or a Hubbard U. VASP gives the energies, forces and stresses, and our own optimiser moves the atoms and the cell, with the stress corrected for the finite cutoff.", "caveats": ["Spin–orbit coupling, which is left out, may narrow this gap. In our tests on 186 insulators with lead, pooled over methods from PBE and r²SCAN to hybrids and G₀W₀, it took 0.3 eV off the gap in the median, and up to 1.4."]}, "structure": {"cell": {"a": 10.962, "b": 4.508, "c": 4.298}, "sites": [["Pb", "2a", 0, 0.1963, 0], ["B", "4b", 0.1221, 0.6738, 0.4965], ["B", "4b", 0.2486, 0.8229, 0.9673], ["O", "2a", 0, 0.7619, 0.3906], ["O", "4b", 0.1371, 0.7315, 0.8268], ["O", "4b", 0.1448, 0.3613, 0.4247], ["O", "4b", 0.2189, 0.8728, 0.3221]], "relaxed_in": "BEEF-vdW", "starting_structure": "a measured one from the Crystallography Open Database", "before_relaxation": {"space_group": "Pmn2_1", "cell": {"a": 10.86, "b": 4.463, "c": 4.251}, "sites": [["Pb", "2a", 0, 0.1984, 0], ["B", "4b", 0.1224, 0.675, 0.4932], ["B", "4b", 0.2479, 0.82, 0.9652], ["O", "2a", 0, 0.765, 0.3842], ["O", "4b", 0.1361, 0.73, 0.8252], ["O", "4b", 0.1448, 0.362, 0.4182], ["O", "4b", 0.2195, 0.872, 0.3182]]}}, "values": {"volume_Å3_per_atom": 8.85, "density_g_per_cm3": 5.67, "formation_energy_eV_per_atom": -2.205, "band_gap_eV": 4.35, "least_direct_gap_eV": 4.96, "magnetic_order": "none"}, "measured": ["Measured at 293 K: a = 10.860 Å, b = 4.463 Å and c = 4.251 Å (Corker and Glazer, Acta Crystallographica B, 1996; COD 2101476). The relaxed volume is 3.1% larger. In the measured cell, the relaxed fractional coordinates put every atom within 0.02 Å of its measured place."], "notes_on_the_results": {"notes": ["Relaxed PbB₄O₇: space group Pmn2_1, 24 atoms in the primitive cell, 8.85 Å³ per atom, 5.67 g/cm³", "Neighbours: Pb has 14 O at 2.53 to 3.19 Å [1 more O at 3.27 Å]. B1 and B2 have 4 O at 1.42 to 1.58 Å. O1 has 2 B at 1.47 Å (131° apart) and 1 Pb at 2.58 Å. O2 has 2 B at 1.42 and 1.45 Å (124° apart) and 2 Pb at 2.68 and 2.94 Å. O3 has 2 B at 1.44 and 1.46 Å (132° apart) and 2 Pb at 2.53 and 3.03 Å. O4 has 3 B (1 at 1.55 and 2 at 1.58 Å). The shortest Pb–B distance is 3.21 Å.", "Formation energy: −2.205 eV per atom, from fcc Pb (space group Fm-3m), α-rhombohedral B (space group R-3m) and O₂ molecules.", "Magnetism: no moments survive from a start with parallel spins.", "Band gap (BEEF-vdW): 4.35 eV, indirect, from the zone-boundary point k = (0, 0.5, 0) to Γ. The least direct gap is 4.96 eV, at Γ. Spin–orbit coupling, which is left out, may narrow this gap. In our tests on 186 insulators with lead, pooled over methods from PBE and r²SCAN to hybrids and G₀W₀, it took 0.3 eV off the gap in the median, and up to 1.4. Here k is in the reciprocal axes of the conventional cell."]}, "run_times": {"this_calculation": ["VASP, BEEF-vdW single point, 2 runs (24 atoms): 73 s (24 k-points, spin-polarised, light settings) and 99 s (100 k-points) on 32 vCPUs (AMD EPYC).", "The learned potential PET-OMat, finite-difference Hessian to precondition DFT's relaxation (24 atoms): 11 s on 4 vCPUs (Intel Xeon).", "VASP, BEEF-vdW relaxation (24 atoms, 24 k-points, 3 steps): 2.2 min on 32 vCPUs (AMD EPYC).", "VASP, BEEF-vdW single point with band energies (24 atoms, 48 k-points, bands at 95 k-points): 3.6 min on 32 vCPUs (AMD EPYC).", "Together these used 4.6 vCPU-hours."]}}